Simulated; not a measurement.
{"formula": "Ca2YMgTe4", "space_group": "P2/m", "property": "relaxed structure and formation energy", "method": {"name": "r²SCAN+rVV10", "program": "dft"}, "notes": ["A learned potential took the relaxation's first steps, and DFT finished it. No distortion of lower symmetry was looked for, except any that an order of spins or orbitals brings, so the crystal may be unstable against one.", "The values with spin–orbit coupling rest on a further run, with no atom moved. All the others leave it out.", "The hull is built from a list of measured and predicted phases of these elements, in the same method. Most of those were relaxed by a learned potential and then loosely by DFT, which in a few left the potential's cell as it was.", "In our tests the cohesive energies of 22 transition metals missed by 0.4 eV per atom on average, and a compound carries its elements' errors in proportion.", "The states at the Fermi level are averaged over about 0.1 eV.", "A label such as Ca1 counts that element's sites, in the structure's order.", "Through its 6 Te, Ca1 shares edges with 6 Ca, 4 Y and 2 Mg, and corners with 6 Mg. Through its 6 Te, Ca2 shares edges with 6 Ca, 2 Y and 4 Mg, and corners with 6 Y. Through its 6 Te, Y shares edges with 6 Ca, 2 Y and 4 Mg, and corners with 6 Ca. Through its 6 Te, Mg shares edges with 6 Ca, 4 Y and 2 Mg, and corners with 6 Ca.", "Our list of phases has no other structure of this formula, so none was compared."], "values": {"formation_energy_eV_per_atom": -1.564, "energy_above_hull_meV_per_atom": 63, "cohesive_energy_eV_per_atom": 4.14, "band_gap_eV": 0.0, "states_at_fermi_level_per_eV_per_atom": 0.32, "unenhanced_sommerfeld_coefficient_mJ_per_K2_per_mol_of_atoms": 0.76, "density_g_per_cm3": 4.93, "volume_Å3_per_atom": 29.64, "magnetic_order": "none", "formation_energy_with_spin_orbit_eV_per_atom": -1.555, "band_gap_with_spin_orbit_eV": 0.0, "states_at_fermi_level_with_spin_orbit_per_eV_per_atom": 0.32, "dimensions_of_bonding": 3, "is_polar": false, "nearest_neighbours_Å": {"Mg–Te": 3.0, "Y–Te": 3.08, "Ca–Te": 3.11}, "neighbours": {"Ca1": "6 Te at 3.18 Å [CaTe₆ octahedron, angles 86 to 94°]", "Ca2": "6 Te (4 at 3.11 and 2 at 3.13 Å) [CaTe₆ octahedron]", "Y": "6 Te at 3.08 Å [YTe₆ octahedron, angles 87 to 93°]", "Mg": "6 Te (4 at 3.00 and 2 at 3.03 Å) [MgTe₆ octahedron]", "Te1": "1 Mg at 3.03 Å, 2 Y at 3.08 Å and 3 Ca (2 at 3.11 and 1 at 3.18 Å)", "Te2": "2 Mg at 3.00 Å, 1 Y at 3.08 Å and 3 Ca (1 at 3.13 and 2 at 3.18 Å)"}, "lowest_mixture_of_other_formulas": [{"formula": "CaTe", "space_group": "Fm-3m", "share_of_atoms": 0.5, "formation_energy_eV_per_atom": -1.927, "structure_is_from": "the Materials Project"}, {"formula": "Y5Te6", "space_group": "C2/m", "share_of_atoms": 0.275, "formation_energy_eV_per_atom": -1.663, "structure_is_from": "Alexandria"}, {"formula": "MgTe", "space_group": "P6_3mc", "share_of_atoms": 0.2, "formation_energy_eV_per_atom": -1.029, "structure_is_from": "the Materials Project"}, {"formula": "Mg", "share_of_atoms": 0.025}], "energy_above_that_mixture_meV_per_atom": 63}, "structure": {"cell": {"a": 7.573, "b": 4.341, "c": 7.645, "beta": 109.34}, "sites": [["Ca", "1a", 0, 0, 0], ["Ca", "1f", 0, 0.5, 0.5], ["Y", "1e", 0.5, 0.5, 0], ["Mg", "1g", 0.5, 0, 0.5], ["Te", "2m", 0.2586, 0, 0.7468], ["Te", "2n", 0.2665, 0.5, 0.2619]], "relaxed_in": "r²SCAN+rVV10", "before_relaxation": {"source": "a calculated one from the Alexandria database", "space_group": "P2/m", "cell": {"a": 7.618, "b": 4.375, "c": 7.729, "beta": 109.41}, "sites": [["Ca", "1a", 0, 0, 0], ["Ca", "1f", 0, 0.5, 0.5], ["Y", "1e", 0.5, 0.5, 0], ["Mg", "1g", 0.5, 0, 0.5], ["Te", "2m", 0.2598, 0, 0.7475], ["Te", "2n", 0.2672, 0.5, 0.2615]]}}, "notes_on_the_results": {"notes": ["The formation energy is relative to fcc Ca, hcp Y (ferromagnetic in r²SCAN+rVV10, unlike the real metal; the moments lower that metal by about 40 meV per Y atom), hcp Mg and trigonal Te.", "No lower state came from starting with parallel or opposed spins."], "on_the_method": {"known_error": "On compounds with a large volume per atom in our tests, it missed measured formation enthalpies by 0.06 eV per atom and volumes by 1.7% on average. Its competing phases and elements may have used any of our builds. Put on one zero, their energies agreed within 0.13 meV per atom in nine of ten, but about one magnetic run in fifty ended in another state."}}, "run_times": {"relaxation_and_ground_state": ["The learned potential PET-MAD, first guess at the structure, which DFT may not use (8 atoms): 10 s on 4 vCPUs (Intel Xeon).", "r²SCAN+rVV10 single point, 2 runs (8 atoms): 8 s (128 k-points, light settings) and 13 s (36 k-points, spin-polarised) on 4 vCPUs (AMD EPYC).", "r²SCAN+rVV10 single point, 8 runs: from 9 s (8 atoms, 128 k-points, spin-polarised, light settings) to 15 s (16 atoms, 4×4×4 k-mesh, spin-polarised, light settings) on 16 vCPUs, summing to 95 s.", "r²SCAN+rVV10 relaxation (8 atoms, 144 k-points, 5 steps): 12 s on 16 vCPUs (AMD EPYC).", "r²SCAN+rVV10 single point with band energies (8 atoms, 200 k-points, bands at 265 k-points): 12 s on 16 vCPUs (AMD EPYC).", "r²SCAN+rVV10 single point with density of states (8 atoms, 80 k-points, 640-point k-mesh for the density of states): 17 s on 16 vCPUs (Intel Xeon).", "r²SCAN+rVV10+SOC single point with density of states (8 atoms, 80 k-points, 640-point k-mesh for the density of states): 28 s on 16 vCPUs (AMD EPYC).", "Together these used 46 vCPU-minutes."]}}